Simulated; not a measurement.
{"formula": "Ti5Rh6Zn", "space_group": "Immm", "property": "optical response and colour of a metal", "method": {"name": "r²SCAN", "program": "dft", "known_error": "In our tests on 21 metals, its reflectance near 633 nm missed the measured one by 4 percentage points in the median, but by 19 to 28 in copper, TiN and AuAl₂, and in an earlier test by 38 in VN."}, "notes": ["The spectrum is that of independent particles, without local fields or spin–orbit coupling. The free electrons' damping isn't calculated, but taken as 0.1 eV. The transitions between bands are smeared by 0.1 eV, and their lifetimes, which would smooth peaks and dips, are left out.", "A reflectance is a flat surface's at normal incidence, and the colour is that of its mirror reflection in daylight. They and ε are means over polarisations. The film is free-standing and has that mean ε, and the sunlight is AM1.5G. The sphere is far smaller than the wavelength, and a value for a range is a mean over photon energy. The dip is the lowest clear local minimum from 390 to 750 nm, and its place is only rough.", "The lowest plasmon is taken as the first energy at which ε₁ rises through zero with an ε₂ under 2, or under 5 if that zero is sharp. The strongest peak of energy loss can lie far higher. Over 8 eV ε₁ often grazes zero, so the plasmon can be many eV wide, and another zero could have counted. Its energy hasn't been tested against measurement."], "structure": {"cell": {"a": 4.183, "b": 6.615, "c": 12.545}, "sites": [["Ti", "2a", 0, 0, 0], ["Ti", "4i", 0, 0, 0.3401], ["Ti", "4j", 0.5, 0, 0.168], ["Rh", "4h", 0, 0.2538, 0.5], ["Rh", "8l", 0, 0.2489, 0.1681], ["Zn", "2d", 0.5, 0, 0.5]], "relaxed_in": "r²SCAN", "starting_structure": "a calculated one from the Alexandria database"}, "values": {"unscreened_plasma_energy_of_free_electrons_eV": 4.16, "least_unscreened_plasma_energy_over_polarisations_eV": 2.8, "polarisation_of_plasmon_and_onset": "along b", "lowest_plasmon_eV": 11.59, "interband_onset_eV": null, "reflectance_percent": {"450 nm": 52, "550 nm": 48, "633 nm": 46, "650 nm": 46}, "permittivity_at_633_nm": {"ε1": 6.8, "ε2": 18}, "dip_in_reflectance": {"wavelength_nm": 630, "reflectance_percent": 46}, "interband_ε2": {"0.5 eV": 59, "0.75 eV": 35, "1 eV": 32, "1.25 eV": 33, "1.5 eV": 25, "2 eV": 18, "3 eV": 24, "5 eV": 11}, "colour_CIELAB": {"L*": 75, "a*": 0, "b*": -4, "C*": 4}, "sunlight_absorbed_by_an_opaque_piece_percent": 43, "daylight_through_a_10_nm_film_percent": 22, "width_of_hyperbolic_range_eV": 0.0, "absorption_of_a_small_sphere_in_water_um2_per_um3": {"400 to 700 nm": 9.3, "700 to 1350 nm": 5.6}, "mean_interband_ε2_from_800_to_2500_nm": 34}, "ground_state": {"method": "r²SCAN", "program": "dft", "energy_above_hull_meV_per_atom": 30, "magnetic_order": "none"}, "notes_on_the_results": {"notes": ["The free electrons' plasma energy is 4.16 eV (2.8 along a, 6.0 along b and 2.8 along c). The plasmon is given for light polarised along b, where the crystal conducts best. That polarisation's ε₁ first rises through zero at 1.70 eV, but with an ε₂ of 11 that is too damped to count as a plasmon. The lowest zero that is sharp, or has little loss, is the plasmon at 11.59 eV.", "Up to 8 eV, the mean ε₂ of the transitions between bands has a local peak of 26 at 3.2 eV. For light polarised along b, the ε₂ of the transitions between bands is already over 1 at 0.3 eV, the lowest energy that is looked at, so no onset is given. A clear window, in which it stays under 1 just above the plasmon, is looked for only where the plasmon lies under 5 eV.", "At 633 nm, by axis, ε is 6.7 + 22i along a, 6.3 + 10i along b and 7.4 + 22i along c. Depending on the polarisation, it reflects 51% along a, 36% along b and 51% along c, a contrast of 15 points.", "Between 0.5 and 5 eV, a small sphere of it in water absorbs with its most prominent peak at 1.75 eV, where its cross-section for each volume is 9.8 μm² per μm³ and ε is 1.1 + 11i for the polarisation that absorbs most. By 5 eV that cross-section has risen further, to 41. The sphere's plasmon needs ε₁ near −3.5 and a small ε₂.", "From 0.40 eV to 1.70 eV, ε₁ is negative for one polarisation and positive for another, and that is the widest of several such stretches. But to count as hyperbolic it has to be larger in size than ε₂ in both, and no such range is 0.05 eV wide. Within that stretch it comes nearest at 1.08 eV, where ε is 12 + 46i along a, −20 + 19i along b and 14 + 38i along c."]}, "run_times": {"this_property": ["r²SCAN single point with independent-particle optics (12 atoms, 432 k-points, 199 bands, k·p interpolation between the k-points): 3.8 min on 4 vCPUs (AMD EPYC)."]}}